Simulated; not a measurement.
{"formula": "K3SbSe3", "space_group": "P2_13", "property": "Bader charges", "method": {"name": "r²SCAN+rVV10, with Bader's analysis of the density", "program": "our DFT code", "known_error": "In our tests on over 100 crystals, our DFT code's and VASP's mean charges of an element differed by 0.01 e in the median, and by about 0.3 e at most, in perchlorates, where our DFT code's match a calculation with all the electrons."}, "notes": ["A Bader charge is not an oxidation state: in a salt it's usually smaller, and in an alloy it also counts how the atoms share the space.", "Our own script averages the atoms' charges, and gives any maximum of the density on a bond between two like atoms of a non-metal or metalloid to those atoms.", "The values leave out spin–orbit coupling.", "The remaining notes are on the crystal's structure and ground state.", "The gap in r²SCAN+rVV10 is typically 20 to 30% too narrow, by our tests."], "structure": {"cell": {"a": 9.711}, "sites": [["K", "4a", 0.0751, 0.0751, 0.0751], ["K", "4a", 0.3138, 0.3138, 0.3138], ["K", "4a", 0.8203, 0.8203, 0.8203], ["Sb", "4a", 0.5313, 0.5313, 0.5313], ["Se", "12b", 0.0023, 0.2215, 0.3936]], "relaxed_in": "r²SCAN+rVV10", "starting_structure": "a measured one from the Crystallography Open Database"}, "values": {"mean_charges_e": {"K": 0.8, "Sb": 0.81, "Se": -1.07}, "mean_basin_volumes_Å3": {"K": 22.1, "Sb": 32.6, "Se": 43.3}}, "ground_state": {"method": "r²SCAN+rVV10", "program": "our DFT code", "energy_above_hull_meV_per_atom": 0, "magnetic_order": "none"}, "run_times": {"this_property": ["Our DFT code, r²SCAN+rVV10 single point with Bader charges (28 atoms, 54 k-points): 25 s on 16 vCPUs (AMD EPYC)."]}}